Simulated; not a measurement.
{"formula": "Ba2Pd3", "space_group": "Cmce", "property": "orbital make-up of the electronic states", "method": {"name": "r²SCAN, with Löwdin's projections of the states", "program": "our DFT code", "known_error": "In our tests on 61 crystals, our DFT code and VASP agreed within 0.05 eV on a centre and 1 point on a share nine times in ten, but another choice of orbitals often changes a share by 10 to 60% of itself, and typically moves a centre by 0.1 eV, or by 0.3 for an early metal's d and 0.7 for a metal's p."}, "notes": ["Our DFT code projects the states on free atoms' orbitals, made orthogonal by Löwdin's method, and our own script averages over energy, so counts and shares are approximate.", "A shell's centre is the mean energy of the middle 80% of its filled states, over all its element's atoms, and its marks are the means around their 10% and 90% points. Its count includes its share of the bonds, so a formally empty shell has one too.", "Energies are from the Fermi level, and states are counted down to −12 eV, or −17 for Ba 5p. A shell may have gaps between its marks, so its centre is a mean and needn't be a level. Weight in a distant band can pull a mark far out, and the centre too.", "Densities of states are of both spins, and are converged to about 5%, except beside narrow peaks and in dips. Those at the Fermi level are averaged over about 0.1 eV, so beside a steep edge they take in its tail.", "The rest of the states lies in shells that aren't named, such as most elements' outer s, or in no orbital, as between the atoms. Most metals' empty p shells aren't projected on, so their neighbours' counts and shares take in part of that weight.", "The empty d shell of Ba is projected on for the shares, and not for the counts.", "The d shell of Ba is wide enough to take in part of the neighbours' states, so its weight at the Fermi level can be too high.", "These states are calculated without spin–orbit coupling, which would split Ba 5p."], "structure": {"cell": {"a": 5.621, "b": 10.599, "c": 8.548}, "sites": [["Ba", "8f", 0, 0.1521, 0.4076], ["Pd", "4a", 0, 0, 0], ["Pd", "8e", 0.25, 0.4062, 0.25]], "relaxed_in": "r²SCAN", "starting_structure": "a calculated one from the Open Quantum Materials Database"}, "values": {"filled_shells": {"Ba 5p": {"electrons_per_atom": 6.0, "centre_eV": -14.09, "lower_mark_eV": -14.6, "upper_mark_eV": -13.6}, "Pd 4d": {"electrons_per_atom": 9.6, "centre_eV": -2.74, "lower_mark_eV": -3.9, "upper_mark_eV": -1.5}}, "states_at_the_fermi_level_per_eV_per_atom": 0.22, "mean_states_per_eV_per_atom_in_ranges_from_the_fermi_level": {"−1.5 to 0 eV": 0.46, "−0.3 to 0 eV": 0.16, "0 to 0.3 eV": 0.36, "0 to 1.5 eV": 0.65}, "shares_at_the_fermi_level_percent": {"Ba 5d": 46, "Pd 4d": 18, "the rest": 37}, "states_at_the_fermi_level_per_eV_per_atom_of_its_element": {"Ba 5d": 0.25, "Pd 4d": 0.066}}, "ground_state": {"method": "r²SCAN", "program": "our DFT code", "energy_above_hull_meV_per_atom": 0, "magnetic_order": "none"}, "notes_on_the_results": {"notes": ["Within 1.5 eV of the Fermi level the density of states, per eV and atom and averaged over about 0.1 eV, is highest (1.17) at −1.15 eV. It stays above half of that from −1.38 to −0.98 eV. Within 1.5 eV of the Fermi level it is lowest (0.14) at −0.25 eV."]}, "run_times": {"this_property": ["Our DFT code, r²SCAN single point with density of states, 2 runs (10 atoms, 196 k-points, 1,352-point k-mesh for the density of states): 34 to 44 s each on 16 vCPUs (AMD EPYC).", "Of these, the runs added for the analysis of the shells (methods run: r²SCAN) used 12 vCPU-minutes.", "Of these, the runs added for the analysis of the Fermi level (methods run: r²SCAN) used 9.1 vCPU-minutes.", "A calculation may also rest on runs that weren't added for it."]}}